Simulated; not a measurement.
{"material": "amorphous Ge₄₁Se₅₉", "family": "infrared chalcogenide glasses", "design": {"base": "Se", "second": "Ge", "second_percent": 41, "third": null, "third_percent": 0, "fourth": null, "fourth_percent": 0}, "nominal_atomic_percent": {"Ge": 41.0, "Se": 59.0}, "method": "A learned potential (a NEP) cooled 6 melts of about 100 atoms (starting temperature 1200 K) at 0.7 K/ps, under 0.3 GPa, and another, PET-MAD, annealed them. r²SCAN+rVV10 then relaxed each glass's atoms and volume at 0 K. The melts were cooled under a load, which was chosen to bring six trial glasses near their measured densities. So fast a quench leaves more disorder than a real glass has, and the composition may really crystallise or unmix. VASP then calculated the cells in r²SCAN+rVV10 at one k-point, without spin. A cell counts as relaxed if no force is over 0.15 eV/Å. A learned potential proposes how the ions follow a strain or a field, and directions in which it slides are pinned. That can leave one cell's modulus a fifth too high. The moduli are Voigt's averages, an upper bound. Neighbours are counted within 0.4 Å of the sum of their covalent radii but not across four-membered rings, and their means are over the atoms. The mean bond length averages each kind of bond's median. The formation energy is from the elements' crystals and molecules, whose runs had their own cutoff and k-meshes, with no correction. The electrons' responses are plain r²SCAN's. The spectrum is of independent electrons on a finer mesh, with the empty bands raised by HSE06's shift. Tauc's line is fitted where α is 100,000 to 400,000 per cm. The index is at 1550 nm, from that spectrum alone. The index leaves out the defects' absorption, below the Tauc gap or under 0.25 eV in r²SCAN. A nearly gapless cell's index can be a fifth from the others'.", "check_against_measurements": {"summary": "Against measurements on chalcogenide films and glasses, this method's mean error, and its root-mean-square error in a change, were: density 3% low and 4% (32 cases, and 1 with no value); Young's modulus 14% low and 20% (32 cases); index 7% high and 11% (18 cases); dielectric constant κ 4% high and 24% (8 cases, and 2 with no value); Tauc gap 22% low and 29% (27 cases). Over amorphous materials of all sorts, they were 1% high and 2% for 50 bond lengths, and 1% high and 13% for 53 coordination numbers. Between like materials the Tauc gap did no better than predicting no change. There were too few cases to judge dielectric constant κ. No formation energy or thermal conductivity was compared.", "properties": {"density": {"bar": "met", "least_change_taken_as_resolved": "10%"}, "Young's modulus": {"bar": "missed, with an error in a change of 20%, against a bar of 13% and 44% for predicting no change", "least_change_taken_as_resolved": "22%"}, "refractive index": {"bar": "missed, with an error in a change of 11%, against a bar of 3.5% and 22% for predicting no change", "least_change_taken_as_resolved": "13%"}, "mean bond length": {"bar": "missed, with an error in a change of 2.7% among films, against a bar of 2% and 22% for predicting no change", "least_change_taken_as_resolved": "4%"}, "mean coordination number": {"bar": "missed, with an error in a change of 13% (15% among films), against a bar of 10% and 69% for predicting no change", "least_change_taken_as_resolved": "17%"}}, "failed": {"Tauc gap, between like materials": "an error in a change of 29%, against a bar of 9% and 24% for predicting no change"}}, "remarks": ["Tauc's line is fitted to the cells' mean r²SCAN spectrum of independent electrons, raised by that much, where α is 100,000 to 400,000 cm⁻¹."], "density_g_per_cm3": {"mean": 4.482, "standard_error": 0.02, "cells": 6}, "youngs_modulus_gpa": {"mean": 21.218, "standard_error": 0.813, "cells": 6}, "refractive_index": {"mean": 2.873, "standard_error": 0.02, "cells": 4}, "static_dielectric_constant": {"mean": 13.565, "standard_error": 0.401, "cells": 4}, "tauc_gap_ev": {"mean": 1.258, "standard_error": 0.059, "cells": 4}, "mean_coordination": {"mean": 2.79, "standard_error": 0.007, "cells": 6}, "mean_bond_length_angstrom": {"mean": 2.423, "standard_error": 0.004, "cells": 6}, "formation_energy_ev_per_atom": {"mean": -0.171, "standard_error": 0.001, "cells": 6}, "reuss_lower_bound_on_youngs_modulus_gpa": 18.939, "neighbours": {"Ge": {"Ge": {"number": 0.301, "median_distance_angstrom": 2.56}, "Se": {"number": 3.252, "median_distance_angstrom": 2.416}}, "Se": {"Ge": {"number": 2.26, "median_distance_angstrom": 2.416}}}, "spectrum": {"note": "Near and below the gap it includes the defect states that so fast a quench leaves.", "photon_energy_ev": [0.3, 0.8, 1.3, 1.8, 2.3, 2.8, 3.3, 3.8, 4.3], "epsilon_2": [0.0, 0.0, 0.111, 1.691, 3.875, 5.246, 7.055, 8.292, 9.398]}, "notes_on_the_results": {"remarks": ["HSE06's highest filled and lowest empty levels at Γ, which may be a defect's, lie 1.26, 1.44, 1.59, 1.44 eV apart in the cells. It puts the six levels on each side of the gap 0.47 eV further apart, on average, than r²SCAN does.", "The cells' own indices are 2.912, 2.895, 2.821, 2.865, and those cells' mean density is 4.507 g/cm³."]}, "run_times": ["melt and quench on a learned NEP in LAMMPS, and an anneal on PET-MAD-S 1.6, 6 runs (100 atoms): 1,104 to 1,152 s each on 4 vCPUs (AMD EPYC).", "r²SCAN+rVV10 relaxation in VASP, 6 runs (100 atoms): 402 to 2,076 s each on 16 vCPUs (AMD EPYC, Intel Xeon).", "r²SCAN response to a field in VASP, 4 runs (100 atoms): 1,313 to 1,705 s each on 16 vCPUs (AMD EPYC).", "r²SCAN+rVV10 force constants in VASP, 4 runs (100 atoms): 468 to 787 s each on 16 vCPUs (AMD EPYC).", "r²SCAN+rVV10 elastic constants in VASP, 6 runs (100 atoms): 638 to 1,880 s each on 16 vCPUs (AMD EPYC, Intel Xeon).", "HSE06 levels in VASP, 4 runs (100 atoms): 142 to 211 s each on 16 vCPUs (AMD EPYC).", "r²SCAN optical spectrum in VASP, 4 runs (100 atoms): 346 to 645 s each on 16 vCPUs (AMD EPYC, Intel Xeon)."]}